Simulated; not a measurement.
{"formula": "RhTaO4", "space_group": "I4_1md", "property": "band gap", "method": {"name": "HSE06, without phonons or spin–orbit coupling, but for the values that name the coupling", "program": "dft"}, "notes": ["If this gap lies between the filled and the empty d levels of Rh, excitations within that shell can absorb light far below it.", "HSE06's band edges were sought on its k-mesh, at points where the ground state's bands lie at or near their edges, and where its own levels pointed to a narrower gap. So a place that symmetry doesn't fix is usually taken from those bands, and is only rough.", "The change that spin–orbit coupling makes to the gap is from HSE06 made self-consistent with it.", "Coordinates of k are in the reciprocal axes of the conventional cell."], "caution": "The crystal's structure or ground state is in some doubt; see the notes after the results.", "structure": {"cell": {"a": 6.681, "c": 6.031}, "sites": [["Rh", "4a", 0, 0, 0], ["Ta", "4a", 0, 0, 0.4871], ["O", "8b", 0, 0.1972, 0.7416], ["O", "8b", 0, 0.2016, 0.2599]], "relaxed_in": "r²SCAN", "starting_structure": "a calculated one from the Materials Project"}, "values": {"band_gap_eV": 2.74, "gap_type": "indirect, but nearly direct", "valence_top_at": "near k = (0, 0, 0.67)", "conduction_bottom_at": "near k = (0, 0, 0.8)", "least_direct_gap_eV": 2.77, "least_direct_gap_at": "near k = (0, 0, 0.73)", "band_gap_with_spin_orbit_eV": 2.73, "least_direct_gap_with_spin_orbit_eV": 2.75}, "ground_state": {"method": "r²SCAN", "program": "dft", "energy_above_hull_meV_per_atom": 12, "band_gap_eV": 1.34, "band_gap_with_spin_orbit_eV": 1.32, "magnetic_order": "none"}, "notes_on_the_results": {"notes": ["At their nearest, the two edges' k-points lie 0.14 Å⁻¹ apart.", "The remaining notes are on the crystal's structure and ground state.", "The crystal lies 12 meV per atom above another structure of this formula, one from our own calculations in space group P-42_1m."], "on_the_method": {"known_error": "In our tests on 13 compounds of Ru, Rh or Os without moments, to which it gave under 2.3 eV, HSE06's gap was always wider than the measured one, by 0.35 eV on average."}}, "run_times": {"this_property": ["HSE06 single point with band energies, 2 runs (12 atoms): 17 s (3×3×3 k-mesh, bands at 2 k-points) and 38 s (5×5×5 k-mesh, bands at 6 k-points) on 16 vCPUs (AMD EPYC).", "HSE06+SOC single point with band energies (12 atoms, 3×3×3 k-mesh, bands at 2 k-points): 3.7 min on 16 vCPUs (Intel Xeon).", "Together these used 74 vCPU-minutes."]}}